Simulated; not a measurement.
{"formula": "Tl2AgCu2F7", "space_group": "I4/mmm", "property": "magnetic ground state among collinear orders", "method": {"name": "r²SCAN", "program": "dft", "known_error": "On oxides and halides that come out as metals without a U in our tests, it told rightly whether a magnet has a net moment or is an antiferromagnet in 25 of 44, and gave moments to 32 of 38 that have no magnetic order. Its competing phases and elements may have used any of our builds. Put on one zero, their energies agreed within 0.13 meV per atom in nine of ten, but about one magnetic run in fifty ended in another state."}, "notes": ["The moments are spins alone, and a site's is that within a sphere whose radius is about 0.4 of its atom's shortest bond.", "A label such as F2 counts that element's sites, in the structure's order.", "The values with spin–orbit coupling rest on a further run, with no atom moved and the spins started along c. All the others leave it out.", "Without a U, r²SCAN can turn an insulating oxide or halide with moments into a metal.", "r²SCAN can give a metal moments that are too large, or that the real one lacks, and can choose the wrong order."], "caution": "Some of these results are doubtful; see the notes after them.", "structure": {"cell": {"a": 4.096, "c": 21.216}, "sites": [["Tl", "4e", 0, 0, 0.1802], ["Ag", "2a", 0, 0, 0], ["Cu", "4e", 0, 0, 0.4106], ["F", "2b", 0, 0, 0.5], ["F", "4e", 0, 0, 0.3206], ["F", "8g", 0, 0.5, 0.0864]], "relaxed_in": "r²SCAN", "starting_structure": "a calculated one from the Alexandria database"}, "values": {"magnetic_order": "antiferromagnetic", "kind_of_order_is_decided_in_this_method": true, "net_moment_μB_per_formula_unit": 0.0, "site_moments_μB": {"Cu": [0.74, -0.74], "F2": [0.06, -0.06], "F3": [0.06, -0.06]}, "with_spin_orbit": {"sizes_of_spin_moments_μB": {"Cu": 0.75}}, "without_it_on_the_same_k_points": {"sizes_of_spin_moments_μB": {"Cu": 0.75}}, "list_of_orders": [{"order": "spins opposed in all of the Cu–Cu pairs at 3.82 Å, none at 4.09 Å and none at 7.42 Å", "energy_meV_per_magnetic_atom": -24}, {"order": "the ground state's order (spins opposed in all of the Cu–Cu pairs at 3.82 Å, none at 4.09 Å and all at 7.42 Å)", "energy_meV_per_magnetic_atom": -24}, {"order": "parallel spins", "energy_meV_per_magnetic_atom": 0}, {"order": "spins opposed in none of the Cu–Cu pairs at 3.82 Å, none at 4.09 Å and all at 7.42 Å", "energy_meV_per_magnetic_atom": 0.4}, {"order": "spins opposed in all of the Cu–Cu pairs at 3.82 Å, all at 4.09 Å and half at 7.42 Å", "energy_meV_per_magnetic_atom": 16.7}]}, "ground_state": {"method": "r²SCAN", "program": "dft", "energy_above_hull_meV_per_atom": 43}, "notes_on_the_results": {"notes": ["By their coarse meshes of k-points, the list's energies can be several meV off.", "Spins are opposed in all of the Cu–Cu pairs at 3.80 Å and in none at 4.10 Å. The spins form alternating (001) layers, 3.8 to 6.8 Å apart. The pairs that F bridges at over 140° are Cu–F–Cu at 3.80 Å (180°), all opposed; and Cu–F–Cu at 4.10 Å (176°), all parallel.", "This is the lowest state found from ten collinear starts. The list's distances and energies, per Cu, are from rougher runs with fewer k-points, on the structure relaxed from parallel spins. With the two compared states relaxed and with the full k-points, this state lies 23 meV per Cu below parallel spins. The order that is lowest in the list has no final run to set against this one, so the pattern of the opposed spins is in doubt. The list leaves out further states, from +6.1 up.", "The Cu ions lie on a symmetry axis and, by a rough count from the net moment, may have their d level partly filled, and no run started from a Jahn–Teller distortion that alternates from ion to ion. So r²SCAN could have missed a gap that needs such a distortion, or an order of the orbitals or charges."]}}